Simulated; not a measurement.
{"formula": "K3Ni2F7", "space_group": "I4/mmm", "property": "infrared spectrum", "method": {"name": "r²SCAN+U (U = 2.4 eV on Ni), from the harmonic vibrations at Γ and the Born charges, with those charges from Berry phases, and with the electronic permittivity in HSE06", "program": "dft", "known_error": "In our tests of r²SCAN on 200 measured infrared and Raman lines of 41 crystals, half of the frequencies were within 1.6% and nine in ten within 7%, soft ones worst, but no intensity was compared with a measurement; none of those tests was on a magnet."}, "notes": ["In our tests HSE06's electronic permittivity was 5% below the measured one in MnO, and 7 to 25% below PBEsol+U's in four oxides.", "By symmetry, the optical modes are 4A1g + B1g + 5Eg, seen in Raman spectra alone; 5A2u + 6Eu, seen in infrared spectra alone; and B2u, seen in neither.", "Only a few kinds of bond are examined in naming a mode's motion, so it may also stretch others.", "The magnetic order has less symmetry than the atoms, and the modes are averaged over its domains, so any splitting that it causes is left out.", "The lines are at their harmonic, transverse frequencies. Stability away from Γ wasn't calculated. Intensities are areas, averaged over directions and for a mole of the formula as it's written. A relative one has the largest as 100, and is null where symmetry forbids the line. Brackets give the direction of the field that is absorbed. Only the main shares of the kinetic energy are given.", "The remaining notes are on the crystal's structure and ground state.", "In our tests on five chlorides and bromides, the gap in r²SCAN with a U was up to 1.5 eV too narrow. We have tested no fluoride, whose gap may be several eV too narrow.", "r²SCAN+U can choose the wrong magnetic order, or give one to a crystal that really has none."], "structure": {"cell": {"a": 4.015, "c": 21.018}, "sites": [["K", "2a", 0, 0, 0], ["K", "4e", 0, 0, 0.1845], ["Ni", "4e", 0, 0, 0.4038], ["F", "2b", 0, 0, 0.5], ["F", "4e", 0, 0, 0.3089], ["F", "8g", 0, 0.5, 0.095]], "relaxed_in": "r²SCAN+U (U = 2.4 eV on Ni)", "starting_structure": "a calculated one from the Materials Project"}, "values": {"infrared_active_lines": 11, "strongest_line_cm-1": 448, "its_intensity_km_per_mol": 734, "total_intensity_km_per_mol": 2235, "highest_polar_longitudinal_frequency_cm-1": 516, "lines": [{"frequency_cm-1": 69, "symmetry": "Eg", "relative_intensity": null, "raman_active": true, "kinetic_energy": "F 35%, K 34%, Ni 31%"}, {"frequency_cm-1": 107, "symmetry": "Eu (⊥ c)", "relative_intensity": 1, "raman_active": false, "kinetic_energy": "K 93%"}, {"frequency_cm-1": 133, "symmetry": "Eg", "relative_intensity": null, "raman_active": true, "kinetic_energy": "K 65%, Ni 18%, F 17%"}, {"frequency_cm-1": 135, "symmetry": "Eu (⊥ c)", "relative_intensity": 38, "raman_active": false, "kinetic_energy": "K 68%, F 18%"}, {"frequency_cm-1": 147, "symmetry": "A1g", "relative_intensity": null, "raman_active": true, "kinetic_energy": "F 38%, K 35%, Ni 27%"}, {"frequency_cm-1": 157, "symmetry": "A2u (∥ c)", "relative_intensity": 12, "raman_active": false, "kinetic_energy": "K 77%"}, {"frequency_cm-1": 166, "symmetry": "Eu (⊥ c)", "relative_intensity": 3, "raman_active": false, "kinetic_energy": "F 90%"}, {"frequency_cm-1": 170, "symmetry": "A2u (∥ c)", "relative_intensity": 7, "raman_active": false, "kinetic_energy": "K 86%"}, {"frequency_cm-1": 174, "symmetry": "Eg", "relative_intensity": null, "raman_active": true, "kinetic_energy": "F 94%"}, {"frequency_cm-1": 189, "symmetry": "A1g", "relative_intensity": null, "raman_active": true, "kinetic_energy": "K 61%, Ni 29%"}, {"frequency_cm-1": 195, "symmetry": "Eu (⊥ c)", "relative_intensity": 0, "raman_active": false, "kinetic_energy": "F 98%"}, {"frequency_cm-1": 203, "symmetry": "B2u", "relative_intensity": null, "raman_active": false, "kinetic_energy": "F 100%"}, {"frequency_cm-1": 206, "symmetry": "B1g", "relative_intensity": null, "raman_active": true, "kinetic_energy": "F 100%"}, {"frequency_cm-1": 235, "symmetry": "Eg", "relative_intensity": null, "raman_active": true, "kinetic_energy": "F 71%, Ni 28%"}, {"frequency_cm-1": 242, "symmetry": "Eu (⊥ c)", "relative_intensity": 65, "raman_active": false, "kinetic_energy": "F 69%, Ni 31%"}, {"frequency_cm-1": 270, "symmetry": "A2u (∥ c)", "relative_intensity": 19, "raman_active": false, "kinetic_energy": "F 70%, Ni 28%"}, {"frequency_cm-1": 301, "symmetry": "A1g", "relative_intensity": null, "raman_active": true, "kinetic_energy": "F 82%"}, {"frequency_cm-1": 387, "symmetry": "A2u (∥ c)", "relative_intensity": 48, "raman_active": false, "kinetic_energy": "F 82%, Ni 16%", "motion": "stretches Ni–F"}, {"frequency_cm-1": 430, "symmetry": "A1g", "relative_intensity": null, "raman_active": true, "kinetic_energy": "F 70%, Ni 29%", "motion": "stretches Ni–F"}, {"frequency_cm-1": 447, "symmetry": "Eg", "relative_intensity": null, "raman_active": true, "kinetic_energy": "F 83%, Ni 17%", "motion": "stretches Ni–F"}, {"frequency_cm-1": 448, "symmetry": "Eu (⊥ c)", "relative_intensity": 100, "raman_active": false, "kinetic_energy": "F 83%, Ni 17%", "motion": "stretches Ni–F"}, {"frequency_cm-1": 459, "symmetry": "A2u (∥ c)", "relative_intensity": 13, "raman_active": false, "kinetic_energy": "F 92%", "motion": "stretches Ni–F"}]}, "ground_state": {"method": "r²SCAN+U", "program": "dft", "energy_above_hull_meV_per_atom": 0, "magnetic_order": "antiferromagnetic"}, "notes_on_the_results": {"notes": ["The Born charges, as means over directions and each element's atoms, are 1.18 for K, 2.10 for Ni and −1.11 for F. A line's dipole needn't follow from the mean Born charges, since their principal values run from −1.74 to −0.76 for F."]}, "run_times": {"this_property": ["r²SCAN+U finite-difference Γ-point phonons with their ground state (24 atoms, 32 k-points, spin-polarised): 2.1 min on 16 vCPUs (AMD EPYC).", "r²SCAN+U single point with Berry-phase polarisation, 17 runs (24 atoms, 4×4×4 k-mesh, spin-polarised): 11 to 36 s each on 16 vCPUs, summing to 6.5 min.", "HSE06 single point (24 atoms, 15 k-points, spin-polarised): 23 s on 16 vCPUs (AMD EPYC).", "HSE06 DFPT permittivity and Born charges with their ground state (24 atoms, 15 k-points, further k-points of its own for the field's response, spin-polarised): 3.1 min on 32 vCPUs (AMD EPYC).", "Together these used 4.1 vCPU-hours."]}}